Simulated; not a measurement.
{"formula": "CsClF4", "space_group": "I4/mcm", "property": "relaxed structure and formation energy", "method": {"name": "r²SCAN", "program": "dft", "known_error": "On oxides and halides in our tests, it missed measured formation enthalpies by 0.07 eV per atom and volumes by 1% on average. Its competing phases and elements may have used any of our builds. Put on one zero, their energies agreed within 0.13 meV per atom in nine of ten, but about one magnetic run in fifty ended in another state."}, "notes": ["A learned potential took the relaxation's first steps, and DFT finished it. No distortion of lower symmetry was looked for, except any that an order of spins or orbitals brings, so the crystal may be unstable against one.", "The hull is built from a list of measured and predicted phases of these elements, in the same method. Most of those were relaxed by a learned potential and then loosely by DFT, which in a few left the potential's cell as it was.", "The formation energy is relative to bcc Cs, Cl₂ molecules and F₂ molecules.", "The gap of a halide in r²SCAN is typically 25 to 35% too narrow, by our tests."], "structure": {"cell": {"a": 6.665, "c": 11.638}, "sites": [["Cs", "4a", 0, 0, 0.25], ["Cl", "4d", 0, 0.5, 0], ["F", "16l", 0.1364, 0.6364, 0.1102]], "relaxed_in": "r²SCAN", "before_relaxation": {"source": "a calculated one, made by putting other elements into a structure from the Materials Project or the Crystallography Open Database and relaxing it with the learned potential PET-OMat", "space_group": "I4/mcm", "cell": {"a": 6.675, "c": 12.064}, "sites": [["Cs", "4a", 0, 0, 0.25], ["Cl", "4d", 0, 0.5, 0], ["F", "16l", 0.1374, 0.6374, 0.1079]]}}, "values": {"formation_energy_eV_per_atom": -1.544, "energy_above_hull_meV_per_atom": 15, "cohesive_energy_eV_per_atom": 2.46, "band_gap_eV": 4.11, "gap_is_direct": false, "least_direct_gap_eV": 4.21, "density_g_per_cm3": 3.14, "volume_Å3_per_atom": 21.54, "magnetic_order": "none", "dimensions_of_bonding": 3, "is_polar": false, "nearest_neighbours_Å": {"Cl–F": 1.82, "Cs–F": 3.06}, "neighbours": {"Cs": "8 F at 3.06 Å [CsF₈ square antiprism]", "Cl": "4 F at 1.82 Å", "F": "1 Cl at 1.82 Å and 2 Cs at 3.06 Å"}, "lowest_mixture_of_other_formulas": [{"formula": "CsCl2F7", "space_group": "P2_1/c", "share_of_atoms": 0.667, "formation_energy_eV_per_atom": -1.21, "structure_is_by_analogy": true}, {"formula": "Cs3ClF6", "space_group": "C2/m", "share_of_atoms": 0.333, "formation_energy_eV_per_atom": -2.061, "structure_is_from": "Alexandria"}], "energy_above_that_mixture_meV_per_atom": -50}, "notes_on_the_results": {"notes": ["The crystal lies 15 meV per atom above another structure of this formula, one from Alexandria in space group C2/c. That structure has a formation energy of −1.559 eV per atom and 20.4 Å³ per atom, and is listed with 12 atoms in its primitive cell. On its own mesh of k-points, that structure's gap is 4.2 eV in r²SCAN.", "No moments survive from a start with parallel spins.", "The band gap is indirect, from a point near k = (0.31, 0, 0) to the zone-boundary point k = (0, 0, 1). The least direct gap lies at the zone-boundary point k = (0, 0, 1). Here k is in the reciprocal axes of the conventional cell."]}, "run_times": {"relaxation_and_ground_state": ["The learned potential PET-MAD, first guess at the structure, which DFT may not use (12 atoms): 16 s on 4 vCPUs (AMD EPYC).", "r²SCAN single point, 2 runs (12 atoms): 12 s (32 k-points, spin-polarised) and 15 s (144 k-points) on 4 vCPUs (Intel Xeon).", "r²SCAN relaxation (12 atoms, 32 k-points, 6 steps): 16 s on 4 vCPUs (Intel Xeon).", "r²SCAN single point with band energies, 2 runs (12 atoms, 32 k-points): 9 s (bands at 11 k-points) and 14 s (bands at 43 k-points) on 4 vCPUs (Intel Xeon).", "Together these used 5.5 vCPU-minutes."]}}